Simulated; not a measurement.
{"formula": "Ca2As", "space_group": "I4/mmm", "property": "surface energy and work function", "of": {"face": "(1 0 1)", "terminations": ["Ca, with Ca at 0.78 Å and As at 1.59 Å beneath it as cut", "Ca, with As at 0.81 Å beneath it as cut"]}, "method": {"name": "r²SCAN+rVV10 on a slab", "program": "dft", "known_error": "In our r²SCAN tests, work functions were 0.2 eV too low on average and up to 0.7 (37 faces of 16 crystals), and five elements' mean surface energies within 21% of measurement; compounds' are untested."}, "notes": ["The surface stress is rough: in our test on one face of a metal, it went from 0.8 to 1.9 N/m with the mesh and the thickness.", "The cut breaks 16.2 Ca–As (3.10 to 3.28 Å) bonds per nm², for the two new faces together.", "The slab's two sides differ, so its energy and stress are their means, and any pair of numbers is in the order of the terminations.", "The slab is bare and stoichiometric. A learned potential (PET-OMat) chose its cut and starting positions, from which r²SCAN+rVV10 relaxed it, with its middle held. A reconstruction may have been missed, and no other thickness was tried."], "structure": {"cell": {"a": 4.529, "c": 15.754}, "sites": [["Ca", "4c", 0, 0.5, 0], ["Ca", "4e", 0, 0, 0.179], ["As", "4e", 0, 0, 0.3656]], "relaxed_in": "r²SCAN+rVV10", "starting_structure": "a calculated one from the Materials Project", "slab": {"atoms": 24, "thickness_A": 17.4, "surface_cell": {"a": 4.53, "b": 8.5, "gamma": 105.4}}}, "values": {"mean_surface_energy_J_per_m2": 0.74, "work_function_eV": [2.45, 2.26], "mean_tensile_surface_stress_averaged_over_directions_N_per_m": 0.8, "outer_atoms_move_out_from_slab_middle_A": [{"Ca": 0.43}, {"Ca": -0.5}]}, "ground_state": {"method": "r²SCAN+rVV10", "program": "dft", "energy_above_hull_meV_per_atom": 47, "magnetic_order": "none"}, "notes_on_the_results": {"notes": ["Another cut of this face gives 0.73 J/m²."]}, "run_times": {"this_property": ["The learned potential PET-OMat, first guess at the structure, which DFT may not use (6 atoms): 8 s on 4 vCPUs (Intel Xeon).", "The learned potential PET-OMat, screening and relaxations of candidate slabs, 3 runs (at most 112 atoms): from 20 s (1 face) to 3.2 min (12 faces) on 16 vCPUs, summing to 4.2 min.", "r²SCAN+rVV10 relaxation in a fixed cell, 4 runs (cell with vacuum): from 13 s (12 atoms, 64 k-points, 4 steps) to 1.8 min (24 atoms, 64 k-points, 7 steps) on 16 vCPUs (AMD EPYC), summing to 4.4 min.", "r²SCAN+rVV10 single point, 6 runs: from 8 s (12 atoms, 144 k-points, cell with vacuum) to 87 s (48 atoms, 48 k-points, cell with vacuum) on 16 vCPUs (AMD EPYC), summing to 4.4 min.", "r²SCAN+rVV10 single point, 2 runs (6 atoms): 39 s (1,296 k-points) and 69 s (1,260 k-points) on 4 vCPUs (AMD EPYC).", "r²SCAN+rVV10 single point with band energies (30 atoms, 81 k-points, bands at 13 k-points, cell with vacuum): 1.8 min on 16 vCPUs (AMD EPYC).", "Together these used 4.1 vCPU-hours.", "These runs were for 4 cuts of its faces together."]}}